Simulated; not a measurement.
{"formula": "Mg2CdZn2S5", "space_group": "I-4m2", "property": "electric field gradients and quadrupole couplings", "method": {"name": "r²SCAN", "program": "dft", "known_error": "In our tests on 74 crystals, 83 quadrupole couplings of various elements lay typically 10% from the measured ones, and within 25% four times in five, though small ones can be far off."}, "notes": ["The gradients are for atoms at rest. Vzz is the tensor's principal value of largest size. A coupling is the size of eQVzz/h, for the isotope's tabulated quadrupole moment Q (Stone, IAEA, INDC(NDS)-0833, 2021). A site's number counts its element's sites in the structure's order.", "The remaining notes are on the crystal's structure and ground state.", "The gap in r²SCAN is typically 20 to 30% too narrow, by our tests."], "caution": "Some of these results are doubtful; see the notes after them.", "structure": {"cell": {"a": 3.944, "c": 28.142}, "sites": [["Mg", "4e", 0, 0, 0.393], ["Cd", "2a", 0, 0, 0], ["Zn", "4e", 0, 0, 0.2041], ["S", "2c", 0, 0.5, 0.25], ["S", "4f", 0, 0.5, 0.0562], ["S", "4f", 0, 0.5, 0.6581]], "relaxed_in": "r²SCAN", "starting_structure": "a calculated one, made by putting other elements into a structure from the Materials Project or the Crystallography Open Database and relaxing it with the learned potential PET-OMat"}, "values": {"sites": {"Mg": {"Vzz_1e21_V_per_m2": -0.2, "asymmetry": 0.71, "isotope": "25Mg", "quadrupole_coupling_size_MHz": 0.965, "highest_NQR_line_MHz": 0.268}, "Cd": {"Vzz_1e21_V_per_m2": -4.12, "asymmetry": 0.0}, "Zn": {"Vzz_1e21_V_per_m2": 1.36, "asymmetry": 0.38, "Vzz_axis": "along c", "isotope": "67Zn", "quadrupole_coupling_size_MHz": 4.0, "highest_NQR_line_MHz": 1.17}, "S1": {"Vzz_1e21_V_per_m2": -1.52, "asymmetry": 0.0, "isotope": "33S", "quadrupole_coupling_size_MHz": 2.54, "highest_NQR_line_MHz": 1.27}, "S2": {"Vzz_1e21_V_per_m2": -3.73, "asymmetry": 0.04, "isotope": "33S", "quadrupole_coupling_size_MHz": 6.26, "highest_NQR_line_MHz": 3.13}, "S3": {"Vzz_1e21_V_per_m2": 4.47, "asymmetry": 0.84, "isotope": "33S", "quadrupole_coupling_size_MHz": 7.51, "highest_NQR_line_MHz": 4.17}}}, "ground_state": {"method": "r²SCAN", "program": "dft", "energy_above_hull_meV_per_atom": 26, "magnetic_order": "none"}, "notes_on_the_results": {"notes": ["Where the asymmetry is near 1, Vzz's sign and axis say little."]}, "run_times": {"this_property": ["r²SCAN single point with electric field gradients (10 atoms, 200 k-points): 17 s on 4 vCPUs (Intel Xeon)."]}}